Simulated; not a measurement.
{"formula": "Nb2Mo", "space_group": "I4/mmm", "property": "optical response and colour of a metal", "method": {"name": "r²SCAN", "program": "dft", "known_error": "In our tests on 21 metals, its reflectance near 633 nm missed the measured one by 4 percentage points in the median, but by 19 to 28 in copper, TiN and AuAl₂, and in an earlier test by 38 in VN."}, "notes": ["The spectrum is that of independent particles, without local fields or spin–orbit coupling. The free electrons' damping isn't calculated, but taken as 0.1 eV. The transitions between bands are smeared by 0.1 eV, and their lifetimes, which would smooth peaks and dips, are left out.", "A reflectance is a flat surface's at normal incidence, and the colour is that of its mirror reflection in daylight. They and ε are means over polarisations. The film is free-standing and has that mean ε, and the sunlight is AM1.5G. The sphere is far smaller than the wavelength, and a value for a range is a mean over photon energy.", "The lowest plasmon is taken as the first energy at which ε₁ rises through zero with an ε₂ under 2, or under 5 if that zero is sharp. The strongest peak of energy loss can lie far higher. Over 8 eV ε₁ often grazes zero, so the plasmon can be many eV wide, and another zero could have counted. Its energy hasn't been tested against measurement."], "values": {"unscreened_plasma_energy_of_free_electrons_eV": 7.44, "least_unscreened_plasma_energy_over_polarisations_eV": 6.53, "polarisation_of_plasmon_and_onset": "across c", "lowest_plasmon_eV": 10.94, "interband_onset_eV": null, "reflectance_percent": {"450 nm": 61, "550 nm": 58, "633 nm": 60, "650 nm": 60}, "permittivity_at_633_nm": {"ε1": -3.0, "ε2": 27}, "interband_ε2": {"0.5 eV": 46, "0.75 eV": 32, "1 eV": 49, "1.25 eV": 34, "1.5 eV": 26, "2 eV": 26, "3 eV": 20, "5 eV": 20}, "plasmonic_quality_−ε1/ε2_at_633_nm": 0.11, "colour_CIELAB": {"L*": 81, "a*": 2, "b*": -2, "C*": 3}, "sunlight_absorbed_by_an_opaque_piece_percent": 32, "daylight_through_a_10_nm_film_percent": 16, "width_of_hyperbolic_range_eV": 0.0, "absorption_of_a_small_sphere_in_water_um2_per_um3": {"400 to 700 nm": 11, "700 to 1350 nm": 3.9}, "mean_interband_ε2_from_800_to_2500_nm": 36}, "structure": {"cell": {"a": 3.229, "c": 9.849}, "sites": [["Nb", "4e", 0, 0, 0.3396], ["Mo", "2a", 0, 0, 0]], "relaxed_in": "r²SCAN", "starting_structure": "a calculated one from the Alexandria database"}, "ground_state": {"method": "r²SCAN", "program": "dft", "energy_above_hull_meV_per_atom": 0, "magnetic_order": "none"}, "notes_on_the_results": {"notes": ["The free electrons' plasma energy is 7.44 eV (7.9 across c and 6.5 along c). The plasmon is given for light polarised across c, where the crystal conducts best. That polarisation's ε₁ first rises through zero at 2.23 eV, but with an ε₂ of 25 that is too damped to count as a plasmon. The lowest zero that is sharp, or has little loss, is the plasmon at 10.94 eV.", "Up to 8 eV, the mean ε₂ of the transitions between bands has local peaks of 49 at 1.0 eV and 23 at 4.7 eV. For light polarised across c, the ε₂ of the transitions between bands is already over 1 at 0.3 eV, the lowest energy that is looked at, so no onset is given. A clear window, in which it stays under 1 just above the plasmon, is looked for only where the plasmon lies under 5 eV.", "The absorption of a small sphere of it in water has no strong, clear peak between 0.5 and 5 eV, but rises to 24 μm² per μm³ by 5 eV. The sphere's plasmon needs ε₁ near −3.5 and a small ε₂.", "From 3.46 eV to 3.96 eV, ε₁ is negative for one polarisation and positive for another, and that is the widest of several such stretches. But to count as hyperbolic it has to be larger in size than ε₂ in both, and no such range is 0.05 eV wide. Within that stretch it comes nearest at 3.54 eV, where ε is 0.85 + 17i across c and −0.80 + 18i along c."]}, "run_times": {"this_property": ["r²SCAN single point with independent-particle optics (3 atoms, 1,125 k-points, 52 bands, k·p interpolation between the k-points): 37 s on 4 vCPUs (AMD EPYC)."]}}